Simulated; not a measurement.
{"step": "Cu(hfac)(vtms)* → Cu(CF3C(O)CC(CF3)O)(vtms)* + H*", "abbreviations": {"vtms": "vinyltrimethylsilane, SiC5H12", "hfac": "hexafluoroacetylacetonate, C5HO2F6"}, "face": "θ-CuAl₂(101)", "about": "Part of a network of reactions for the thermal atomic layer deposition of CuAl2 on itself. The slab was cut from the crystal at rev-vdW-DF2's lattice (a = 6.044, c = 4.870 Å), and is 6.3 Å thick, with its lowest 42% of atoms held and Al and Cu outermost. In rev-vdW-DF2 its surface energy is 20% above that of the lowest face that was tried, (001), at chemical potentials midway between those of the film's equilibria with its two neighbouring solids. In rev-vdW-DF2's tests of this slab with Cl, CO and an adatom, a finer k-mesh than the energies' moved an energy of adsorption by up to 0.03 eV (2.5%), a wider cell (where the site was the same) by 0.01 eV (1.1%), and more held layers by 0.11 eV (10.4%), where the percentages are of those energies' mean size. By rev-vdW-DF2's static energies this ending would take up more Al even at the film's Al-poor limit, so a lone fragment here binds to a face that would probably be partly covered. The film is taken to be this form of the crystal, though it may grow in another, or be amorphous.", "method": "Plane-wave PAW DFT in our DFT code. rev-vdW-DF2 made the structures and vibrations, from starts that learned potentials proposed, and r²SCAN+rVV10, optB88-vdW and RPBE are single points on those structures. optB88-vdW is close kin to rev-vdW-DF2, so their agreement shows little, and RPBE has no dispersion, so it binds large fragments too weakly. A star marks what is adsorbed. Each fragment is alone in its cell on a clean face, where a film that grows is crowded and rough. Energies are electronic, with no zero-point energy unless they say so. The slab is Al64Cu32, with its lowest 40 atoms held, in a cell of 1.88 nm² by 25 Å, with a dipole correction. Its k-mesh is 2×2 shifted for structures and 2×2 shifted for energies, which are extrapolated from a Gaussian smearing of 0.2 eV. Each energy had a search for lower electronic states. rev-vdW-DF2's also tested for a magnet, and the other methods have spin only where it found one. Wavenumbers are with the slab held still, so by the reduced mass the stretch of a bond to one of its atoms is too low, by up to about half where that atom is much the lighter. Reactants and products are each at their lowest found, and apart, from runs that aren't among those timed here. For a metal complex that any cycle doses, a whole silane, H2, O2, O3 and N2O, that is only among the forms in which it lands from the gas. Free molecules and solids were relaxed in rev-vdW-DF2 too, in cells and meshes of their own, and each method has one cutoff for them and the slab. Atoms count as bonded within 1.22 times the sum of their covalent radii plus 0.1 Å, and hollows of different stacking aren't told apart.", "search": "The learned potential PET-MAD began 18 scans and 40 guesses with the bonds half made, and refined the lowest, which it also tried at 24 other places. Another learned potential climbed from 32 copies of the lowest tops. DFT tried 4 of the lowest paths, and a lower one may exist. Moves between sites and conformers are taken to be faster than the step. One calculator jumped between all these structures, which is the likely cause of any warning on its trajectory's energy.", "known_errors": ["Against 15 barriers of small molecules on Ru, Rh, Ir and NiAl, derived from measurements (three are those of functionals that match molecular beams, one of them RPBE), the mean absolute error was 0.41 eV (46% of the mean size) in rev-vdW-DF2, 0.50 (55%) in r²SCAN+rVV10, 0.35 (39%) in optB88-vdW and 0.16 (18%) in RPBE. On average rev-vdW-DF2 put the 7 from the gas 0.56 eV (77%) too low, the 5 splittings on the surface 0.29 eV (31%) too low and the 3 recombinations 0.28 eV (22%) too high. In rev-vdW-DF2, 29 differences between them of over 0.2 eV (0.87 on average) were 58% off, and 86% had the right sign. So rev-vdW-DF2 missed our pass mark (0.2 eV and 25%, with differences under 50% off and 85% right in sign). RPBE met it. Trends between faces are barely tested. No measured case had a halogen, a precursor or a large ligand, or was on Mo or a silicide.", "In all 26 whole reactions that were checked against tabulated enthalpies (of metal halides, carbonyls and RuO₄), all four methods put the way from the gaseous precursor to the film too far uphill, by a mean 1.6 to 1.9 eV a molecule (47% to 57% of the mean size). Their spread doesn't show this error, and how it's shared among the steps is unknown.", "A random 162 steps were searched again on PET-MAD alone, about three times as hard and from another seed. In rev-vdW-DF2 its top was over 0.1 eV lower (about 14% of a typical barrier) in 24, and that much higher in 11. Only 10 of the lower ones were converged saddles that lead to the products, and those were at most 0.5 eV lower.", "As a test of the program alone, VASP made r²SCAN+rVV10 single points on the same structures for 1099 steps of smaller fragments without spin. Its barriers differed from our DFT code's by a mean 0.004 eV (0.6% of their mean size), and by at most 0.03."], "outcome": "The top is a saddle that was converged on DFT's forces, with a negative curvature along its mode. DFT relaxations from its two sides gave the structures before and after it. Those could stop at 0.05 eV/Å, so either may be a shelf and no true minimum.", "top_above_the_reactants_eV": {"rev-vdW-DF2": 1.75, "r²SCAN+rVV10": 1.97, "optB88-vdW": 1.84, "RPBE": 1.6, "range": "0.37 eV, 21% of their mean size (0.22 eV without RPBE)"}, "top_above_the_free_molecule_eV": {"rev-vdW-DF2": -0.4, "r²SCAN+rVV10": -0.5, "optB88-vdW": -0.64, "RPBE": 1.4, "range": "2.04 eV, 278% of their mean size (0.24 eV without RPBE)", "signs": "differ, but only by RPBE's"}, "reaction_energy_eV": {"rev-vdW-DF2": 0.15, "r²SCAN+rVV10": 0.02, "optB88-vdW": 0.25, "RPBE": 0.47, "range": "0.45 eV, 202% of their mean size (0.23 eV without RPBE)", "signs": "too near zero to tell"}, "rates": {"about": "By transition-state theory, at kT/h over the highest in free energy of the top and the two sides, with no tunnelling, diffusion or count of equivalent paths. Where two fragments meet, a constant is per site, and is to be multiplied by both coverages. The adsorbate's atoms vibrate harmonically on a rigid slab, with imaginary modes and those under 50 cm⁻¹ raised to that, which understates the entropy of what is loosely bound.", "°C": [200, 300, 400], "forward": {"rev-vdW-DF2_zero_point_change_to_the_top_eV": -0.17, "rev-vdW-DF2_prefactor_over_the_top_at_300_°C_per_s": "1.5e+13", "log10_rate_constant_per_s": {"rev-vdW-DF2": [-3.7, -0.7, 1.4], "r²SCAN+rVV10": [-6.1, -2.6, -0.2], "optB88-vdW": [-4.7, -1.5, 0.7], "RPBE": [-2.1, 0.6, 2.5], "range": [4.0, 3.2, 2.7], "range_without_RPBE": [2.4, 1.9, 1.6]}}, "backward": {"rev-vdW-DF2_zero_point_change_to_the_top_eV": -0.04, "rev-vdW-DF2_prefactor_over_the_top_at_300_°C_per_s": "1.6e+13", "log10_rate_constant_per_s": {"rev-vdW-DF2": [-3.5, -0.6, 1.5], "r²SCAN+rVV10": [-7.2, -3.6, -1.1], "optB88-vdW": [-3.4, -0.5, 1.6], "RPBE": [1.5, 3.6, 5.0], "range": [8.7, 7.2, 6.1], "range_without_RPBE": [3.8, 3.1, 2.7]}}, "from_the_gas": {"about": "Of an ideal gas that is trapped at every collision, and then either leaves or takes this step, on 15 sites a nm².", "collisions_per_site_and_s_at_10_Pa": [4200.0, 3800.0, 3500.0], "log10_chance_per_collision": {"rev-vdW-DF2": [-0.2, -0.6, -1.1], "r²SCAN+rVV10": [0.0, -0.2, -0.5], "optB88-vdW": [0.0, 0.0, -0.1], "RPBE": [-18.7, -16.3, -14.5], "range": [18.7, 16.3, 14.4], "range_without_RPBE": [0.2, 0.6, 1.0]}}}, "in_rev-vdW-DF2": {"apart": {"Cu(hfac)(vtms)*": "Cu to 1 Al and 1 Cu; O to 1 Al and 1 Cu; O to 1 Al", "Cu(CF3C(O)CC(CF3)O)(vtms)*": "Cu to 3 Al and 1 Cu; O to 1 Al (×2); C to 1 Al and 1 Cu", "H*": "H to 1 Al and 1 Cu"}, "along_the_path": {"before": {"eV_against_the_top_on_the_structures_mesh": -0.7, "parting_C22–H23_Å": 1.1, "bonded": "Cu to 1 Al and 1 Cu; O to 1 Al; C to 1 Al"}, "top": {"eV_against_the_top_on_the_structures_mesh": 0.0, "parting_C22–H23_Å": 1.48, "bonded": "Cu to 1 Al and 1 Cu; O to 1 Al; C to 1 Al; H to 1 Cu"}, "after": {"eV_against_the_top_on_the_structures_mesh": -0.74, "parting_C22–H23_Å": 2.62, "bonded": "Cu to 1 Al and 1 Cu; O to 1 Al; C to 1 Al; H to 1 Al and 1 Cu"}}, "at_the_top": {"bonds_to_the_slab_Å": {"Cu1–Cu(s)": [2.43], "Cu1–Al(s)": [2.51], "O20–Al(s)": [1.84], "C22–Al(s)": [2.06], "H23–Cu(s)": [1.74]}, "own_bonds_Å": {"Cu1–C2": 2.16, "Cu1–C5": 2.18, "C2–C5": 1.38, "C5–Si7": 1.89, "Si7–C8": 1.88, "Si7–C12": 1.88, "Si7–C16": 1.88, "O20–C21": 1.29, "C21–C22": 1.4, "C22–C24": 1.44, "Cu1–O25": 2.03, "C24–O25": 1.25, "C24–C26": 1.54, "C26–F27": 1.35, "C26–F28": 1.37, "C26–F29": 1.34, "C21–C30": 1.52, "C30–F31": 1.36, "C30–F32": 1.35, "C30–F33": 1.36}, "bader_charge_e": -1.5, "bader_charges_e": {"Cu1": 0.19, "C2": -0.12, "C5": -0.72, "Si7": 2.79, "C8": -0.72, "C12": -0.7, "C16": -0.72, "O20": -1.33, "C21": 0.76, "C22": -0.54, "C24": 0.89, "O25": -1.12, "C26": 1.74, "F27": -0.63, "F28": -0.64, "F29": -0.62, "C30": 1.74, "F31": -0.61, "F32": -0.62, "F33": -0.63}, "work_function_eV": {"clean": 4.58, "with_it": 4.48}, "d_band_centre_of_the_bonded_atoms_when_clean_eV": -3.3, "largest_move_of_a_slab_atom_Å": 0.45, "wavenumbers_cm-1": "896i 21 27 31 36 43 45 49 55 62 71 82 95 99 109 114 128 146 152 155 162 167 170 175 187 201 203 226 234 260 271 288 313 348 372 382 425 470 479 497 504 563 566 588 614 624 646 652 666 679 683 684 714 747 748 755 801 833 836 841 880 912 949 962 1020 1034 1065 1070 1104 1137 1149 1231 1233 1237 1241 1246 1297 1357 1394 1396 1398 1408 1412 1418 1473 1499 1506 2924 2930 2941 2991 2994 3001 3009 3014 3016 3021 3029 3083", "structure_Å": "Cu1 0.00 0.00 1.94; C2 -0.49 1.65 3.23; H3 -0.08 2.56 2.79; H4 -1.59 1.61 3.26; C5 0.29 0.78 3.95; H6 -0.23 0.00 4.52; Si7 2.15 0.98 4.20; C8 2.73 2.46 3.21; H9 2.24 3.40 3.52; H10 2.53 2.32 2.13; H11 3.82 2.60 3.32; C12 2.44 1.24 6.04; H13 2.06 0.40 6.63; H14 1.95 2.16 6.40; H15 3.52 1.33 6.25; C16 3.02 -0.59 3.64; H17 2.71 -1.45 4.25; H18 4.11 -0.48 3.73; H19 2.80 -0.83 2.58; O20 2.79 -5.02 1.53; C21 1.98 -4.37 2.30; C22 0.81 -3.74 1.88; H23 0.25 -4.83 1.07; C24 -0.14 -3.05 2.72; O25 -0.32 -1.82 2.79; C26 -1.20 -3.90 3.45; F27 -0.80 -5.17 3.66; F28 -2.34 -3.96 2.69; F29 -1.54 -3.36 4.64; C30 2.40 -4.47 3.77; F31 2.36 -5.76 4.19; F32 3.67 -4.04 3.94; F33 1.61 -3.74 4.59; Cu(s) -0.01 -0.81 -0.36; Al(s) -0.09 1.63 0.03; Al(s) 2.92 -5.43 -0.26; Al(s) 0.65 -3.12 -0.08; Cu(s) 0.32 -5.81 -0.37"}}, "notes": ["Whatever has over nine atoms other than H is in a wider cell than the rest. Each energy is taken against its own cell's clean slab."], "doubts": ["Some of these results are doubtful; see the notes after them."], "notes_on_the_results": {"doubts": ["Cu(CF3C(O)CC(CF3)O)(vtms)* is 0.25 eV higher in rev-vdW-DF2 in the lowest pose found with no bond past the usual limit."]}, "run_times": ["a search for a fragment's poses with the learned potential PET-MAD (129 atoms): 1,586 s on 16 vCPUs (AMD EPYC).", "a search for a step's saddles with the learned potential PET-MAD (129 atoms): 2,030 s on 16 vCPUs (Intel Xeon).", "rev-vdW-DF2 search for a saddle and its ends in our DFT code, with the learned potential PET-MAD choosing the steps, 2 runs (129 atoms): 1,291 to 2,499 s each on 16 vCPUs (AMD EPYC).", "rev-vdW-DF2 relaxation of a slab in our DFT code (96 atoms): 142 s on 16 vCPUs (Intel Xeon).", "rev-vdW-DF2 single point on a slab in our DFT code, with a search for lower electronic states, 3 runs (96 to 129 atoms): 40 to 200 s each on 16 vCPUs (AMD EPYC, Intel Xeon).", "r²SCAN+rVV10 single point on a slab in our DFT code, with a search for lower electronic states, 2 runs (96 to 129 atoms): 136 to 200 s each on 16 vCPUs (AMD EPYC, Intel Xeon).", "optB88-vdW single point on a slab in our DFT code, with a search for lower electronic states, 2 runs (96 to 129 atoms): 31 to 63 s each on 16 vCPUs (AMD EPYC).", "RPBE single point on a slab in our DFT code, with a search for lower electronic states, 2 runs (96 to 129 atoms): 27 to 37 s each on 16 vCPUs (AMD EPYC).", "searches for saddles and their ends with a learned potential, and not DFT (129 atoms): 14 s on one shared H100.", "rev-vdW-DF2 force constants of an adsorbate by finite differences in our DFT code, 6 runs (129 atoms): 819 to 3,279 s each on 16 vCPUs (AMD EPYC, Intel Xeon)."]}